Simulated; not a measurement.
{"formula": "HfVAu4", "space_group": "P4/mmm", "property": "magnetic ground state among collinear orders", "method": {"name": "r²SCAN", "program": "dft", "known_error": "On metals of V to Ni other than oxides and halides in our tests, it told rightly whether a magnet has a net moment or is an antiferromagnet in 82 of 96, made strong magnets' net moments 14% too large on average, and gave moments to 13 of 22 that have no magnetic order. Its competing phases and elements may have used any of our builds. Put on one zero, their energies agreed within 0.13 meV per atom in nine of ten, but about one magnetic run in fifty ended in another state."}, "notes": ["The moments are spins alone, and a site's is that within a sphere whose radius is about 0.4 of its atom's shortest bond.", "The values with spin–orbit coupling rest on a further run, with no atom moved and the spins started along c. All the others leave it out.", "Plain r²SCAN's moments in the antiferromagnetic metals that we tested were about right where the measured ones are large, but 1 to 2 μB too high where those are about 2 μB or less. Plain r²SCAN also gives moments, small or large, to many metals that have no magnetic order."], "caution": "Some of these results are doubtful; see the notes after them.", "values": {"magnetic_order": "antiferromagnetic", "kind_of_order_is_decided_in_this_method": true, "net_moment_μB_per_formula_unit": 0.0, "site_moments_μB": {"V": [2.27, -2.27]}, "with_spin_orbit": {"sizes_of_spin_moments_μB": {"V": 2.24}}, "without_it_on_the_same_k_points": {"sizes_of_spin_moments_μB": {"V": 2.27}}, "list_of_orders": [{"order": "the ground state's order (spins opposed in half of the V–V pairs at 3.50 Å, all at 4.95 Å and all at 8.64 Å)", "energy_meV_per_magnetic_atom": -81}, {"order": "spins opposed in half of the V–V pairs at 3.50 Å, all at 4.95 Å and none at 8.64 Å", "energy_meV_per_magnetic_atom": -71}, {"order": "spins opposed in half of the V–V pairs at 3.50 Å, half at 4.95 Å and all at 8.64 Å", "energy_meV_per_magnetic_atom": -44}, {"order": "parallel spins", "energy_meV_per_magnetic_atom": 0}, {"order": "spins opposed in all of the V–V pairs at 3.50 Å, none at 4.95 Å and all at 8.64 Å", "energy_meV_per_magnetic_atom": 29}]}, "structure": {"cell": {"a": 3.503, "c": 8.607}, "sites": [["Hf", "1a", 0, 0, 0], ["V", "1d", 0.5, 0.5, 0.5], ["Au", "2g", 0, 0, 0.3389], ["Au", "2h", 0.5, 0.5, 0.1696]], "relaxed_in": "r²SCAN", "starting_structure": "a calculated one from the Open Quantum Materials Database"}, "ground_state": {"method": "r²SCAN", "program": "dft", "energy_above_hull_meV_per_atom": 8}, "notes_on_the_results": {"notes": ["By their coarse meshes of k-points, the list's energies can be several meV off.", "Spins are opposed in half of the V–V pairs at 3.50 Å and in all at 4.95 Å. The spins form alternating (101) layers, 3.2 Å apart.", "This is the lowest state found from eight collinear starts. The list's distances and energies, per V, are from rougher runs with fewer k-points, on the structure relaxed from parallel spins. With the two compared states relaxed and with the full k-points, this state lies 80 meV per V below parallel spins. The list leaves out further states, from +0.5 up.", "In its magnetic order, a distortion strains the crystal by up to 0.9%, which is averaged out in the structure that is given."]}}